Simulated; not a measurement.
{"formula": "Mg11Au4In9", "space_group": "Cmmm", "property": "electric field gradients and quadrupole couplings", "method": {"name": "r²SCAN", "program": "dft", "known_error": "These runs use's own PAW data, which differ from the ground state's."}, "notes": ["The gradients are for atoms at rest. Vzz is the tensor's principal value of largest size. A coupling is the size of eQVzz/h, for the isotope's tabulated quadrupole moment Q (Stone, IAEA, INDC(NDS)-0833, 2021). A site's number counts its element's sites in the structure's order.", "Spin–orbit coupling is left out, which can move the gradients at and beside Au and In. In our tests it moved some heavy elements' by next to nothing, and Bi's in Bi₂Se₃ by over half."], "caution": "Some of these results are doubtful; see the notes after them.", "values": {"sites": {"Mg1": {"Vzz_1e21_V_per_m2": -0.19, "asymmetry": 0.76, "isotope": "25Mg", "quadrupole_coupling_size_MHz": 0.896, "highest_NQR_line_MHz": 0.247}, "Mg2": {"Vzz_1e21_V_per_m2": 1.63, "asymmetry": 0.52, "isotope": "25Mg", "quadrupole_coupling_size_MHz": 7.82, "highest_NQR_line_MHz": 2.24}, "Mg3": {"Vzz_1e21_V_per_m2": 0.35, "asymmetry": 0.63, "isotope": "25Mg", "quadrupole_coupling_size_MHz": 1.67, "highest_NQR_line_MHz": 0.47}, "Mg4": {"Vzz_1e21_V_per_m2": 1.68, "asymmetry": 0.59, "isotope": "25Mg", "quadrupole_coupling_size_MHz": 8.07, "highest_NQR_line_MHz": 2.28}, "Mg5": {"Vzz_1e21_V_per_m2": -0.82, "asymmetry": 0.96, "isotope": "25Mg", "quadrupole_coupling_size_MHz": 3.96, "highest_NQR_line_MHz": 1.06}, "Au": {"Vzz_1e21_V_per_m2": 9.22, "asymmetry": 0.41, "Vzz_axis": "along c", "isotope": "197Au", "quadrupole_coupling_size_MHz": 122, "highest_NQR_line_MHz": 62.6}, "In1": {"Vzz_1e21_V_per_m2": 6.3, "asymmetry": 0.01, "isotope": "115In", "quadrupole_coupling_size_MHz": 118, "highest_NQR_line_MHz": 19.6}, "In2": {"Vzz_1e21_V_per_m2": 5.94, "asymmetry": 0.44, "isotope": "115In", "quadrupole_coupling_size_MHz": 111, "highest_NQR_line_MHz": 18.2}, "In3": {"Vzz_1e21_V_per_m2": -5.72, "asymmetry": 0.86, "isotope": "115In", "quadrupole_coupling_size_MHz": 107, "highest_NQR_line_MHz": 16.7}}}, "structure": {"cell": {"a": 13.983, "b": 20.941, "c": 3.484}, "sites": [["Mg", "2a", 0, 0, 0], ["Mg", "4g", 0.3113, 0, 0], ["Mg", "4i", 0, 0.1553, 0], ["Mg", "4i", 0, 0.3743, 0], ["Mg", "8p", 0.2392, 0.174, 0], ["Au", "8q", 0.1524, 0.3982, 0.5], ["In", "2c", 0.5, 0, 0.5], ["In", "8q", 0.1075, 0.2596, 0.5], ["In", "8q", 0.142, 0.0736, 0.5]], "relaxed_in": "r²SCAN", "starting_structure": "a guess, made by putting other elements into another crystal's structure, and relaxing or resizing it with learned potentials"}, "ground_state": {"method": "r²SCAN", "program": "dft", "energy_above_hull_meV_per_atom": 8, "magnetic_order": "none"}, "notes_on_the_results": {"notes": ["At Au, a coarser mesh of k-points changes the gradient by 6%.", "By Löwdin's projections in the DFT code, Au's d orbitals hold 9.77 electrons, and dxy + dx²−y² − (dxz + dyz)/2 − dz² is −0.04, with z along the axis of Vzz. These counts move charge from anions to cations, so they compare only between sites with like neighbours, and to about 0.03 electron. A positive imbalance makes Vzz more positive, but uneven p orbitals, which aren't counted, often outweigh it.", "The gradient at Au is less sure than the known error says. Those of linear gold(I) were 11 to 38% too small, and those of square-planar gold(III) up to 1.9 mm/s off, most of all where the measured one is near zero.", "At Mg1, Mg2, Mg3, Mg4, Mg5, In1, In2 and In3, a coarser mesh of k-points may change the gradient by up to a quarter, or by 0.04 × 10²¹ V/m² where it is small.", "Where the asymmetry is near 1, Vzz's sign and axis say little."]}, "run_times": {"this_property": ["r²SCAN single point with electric field gradients (24 atoms, 360 k-points): 3.6 min on 4 vCPUs (Intel Xeon).", "r²SCAN single point with electric field gradients on a coarser k-mesh as a check (24 atoms, 168 k-points): 2.1 min on 4 vCPUs (Intel Xeon).", "r²SCAN single point (24 atoms, 168 k-points): 38 s on 16 vCPUs (Intel Xeon).", "Together these used 33 vCPU-minutes."]}}